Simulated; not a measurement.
{"formula": "HfZr5Co6", "space_group": "Immm", "property": "plasma frequency and Fermi velocity", "method": {"name": "r²SCAN", "program": "The DFT code and BoltzTraP2 26.3.1", "known_error": "In our tests on 28 metals, its plasma frequencies missed the measured ones by 13% in the median and were mostly too high, most of all in the magnets Fe and FeSn, at 1.7 and 2.6 times the measured."}, "notes": ["BoltzTraP2 interpolated the bands from 9786 irreducible k-points. The sums over the Fermi surface are at 300 K, without spin–orbit coupling. The plasma frequency is Drude's, unscreened. All electrons are taken to have one mean free path λ, which isn't calculated. Correlations that make electrons heavier are left out.", "These are the figures of the magnetic order that is given, and can change much with that order.", "The remaining notes are on the crystal's structure and ground state.", "r²SCAN puts the magnetic metals Cr, Fe and Co too low in energy beside many of their compounds, so one that has been made can seem unstable, most of all where that element is among its competing phases.", "r²SCAN can give a metal moments that are too large, or that the real one lacks, and can choose the wrong order."], "caution": "Some of these results are doubtful; see the notes after them.", "structure": {"cell": {"a": 4.529, "b": 6.403, "c": 13.591}, "sites": [["Hf", "2a", 0, 0, 0], ["Zr", "2d", 0.5, 0, 0.5], ["Zr", "4i", 0, 0, 0.3331], ["Zr", "4j", 0.5, 0, 0.166], ["Co", "4h", 0, 0.2524, 0.5], ["Co", "8l", 0, 0.2487, 0.1657]], "relaxed_in": "r²SCAN", "starting_structure": "a calculated one from the Alexandria database"}, "values": {"plasma_frequency_eV": 4.48, "rms_fermi_velocity_1e5_m_per_s": 5.03, "resistivity_times_mean_free_path_1e-16_ohm_m2": 13.1, "lowest_plasma_frequency_eV": 4.41, "highest_plasma_frequency_eV": 4.52, "resistivity_times_mean_free_path_along_best_axis_1e-16_ohm_m2": 12.8, "resistivity_times_mean_free_path_along_worst_axis_1e-16_ohm_m2": 13.5, "spin_polarisation_of_current_percent": 39}, "ground_state": {"method": "r²SCAN", "program": "dft", "energy_above_hull_meV_per_atom": 1, "magnetic_order": "ferromagnetic"}, "notes_on_the_results": {"notes": ["The plasma frequency is 4.52 eV along a, 4.50 along b and 4.41 along c, with a root mean square of 4.48.", "The resistivity times λ is 12.8 × 10⁻¹⁶ Ω m² along a, 13.1 along b and 13.5 along c, with a harmonic mean of 13.1.", "The mean plasma frequency is 3.74 eV for the majority spin and 2.46 eV for the minority spin, which add in squares. In these sums the two spins have 0.39 and 0.11 states per eV and atom, with root-mean-square velocities of 4.75 and 5.93 × 10⁵ m/s. With one relaxation time, the current's spin polarisation is 39%, in favour of the majority spin.", "These figures aren't quite converged: between the two densest k-meshes that were used, the lowest, the middle and the highest plasma frequency differ by 0.14, 0.16 and 0.11 eV, and their root mean square by 3%."]}, "run_times": {"this_property": ["r²SCAN single point with band energies, 43 runs (12 atoms, 480 k-points, spin-polarised): from 28 s (bands at 425 k-points) to 1.9 min (bands at 320 k-points) on 16 vCPUs, summing to 48 min.", "BoltzTraP2, band interpolation and Boltzmann transport, 4 runs (12 atoms, 17 bands): from 6 s (77 irreducible k-points) to 18 s (1,178 irreducible k-points) on 4 vCPUs (AMD EPYC), summing to 44 s.", "BoltzTraP2, band interpolation and Boltzmann transport, 2 runs (12 atoms, 17 bands): 64 s (3,306 irreducible k-points) and 5.9 min (9,786 irreducible k-points) on 32 vCPUs.", "Together these used 17 vCPU-hours."]}}